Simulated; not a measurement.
{"formula": "Rb2Te3", "space_group": "Pnma", "property": "point defect", "of": {"defect": "Rb vacancy"}, "method": {"name": "r²SCAN+rVV10 supercell at one k-point, searched from several starting structures in PBEsol, corrected for its size, and set against HSE06's band edges", "program": "VASP 6.6.1, with our DFT code for the band edges and the permittivity, and pydefect 0.10.1 for the correction"}, "notes": ["Charges from +3 to −1 were calculated, in a supercell of 60 atoms whose images lie 10.6 Å apart. There, at one mean-value k-point, away from Γ, VASP relaxed eight defect structures with PBEsol, and then, with r²SCAN+rVV10, the best at each charge that the defect held. A relaxation stops, often at its first step in the second functional, once it is predicted to gain under 4 meV more in the first or 8 meV in the second, and that gain is counted. One that runs out of steps may have up to 50 meV left. The size correction (after Kumagai and Oba) uses a static permittivity of 5.3 to 17.6 by axis.", "The remaining notes are on the crystal's structure and ground state.", "Without spin–orbit coupling, a narrow gap in r²SCAN+rVV10 of a compound of Sb, Te, Hg or Tl can be too wide as well as too narrow."], "caution": "Some of these results are doubtful; see the notes after them.", "values": {"host_band_gap_eV": 1.39, "stable_charges": [0, -1], "further_charges_may_be_stable": true, "transition_levels": [{"charges": "0/-1", "above_valence_band_eV": null, "below_conduction_band_eV": null}], "formation_energy_with_fermi_level_at_valence_band_top_eV": {"0": null, "-1": 1.27}, "formation_energy_with_fermi_level_in_mid_gap_eV": 0.58, "growth_for_these_energies": {"favours_the_defect": "most", "chemical_potentials_from_elements_at_0_K_eV": {"Rb": -2.08}, "in_equilibrium_with": ["solid Rb₂Te₅ from the Materials Project"]}, "opposite_growth": {"chemical_potentials_from_elements_at_0_K_eV": {"Rb": -1.83}, "in_equilibrium_with": ["solid Rb₂Te₂ from the Materials Project"], "adds_to_formation_energy_eV": 0.25}}, "structure": {"cell": {"a": 16.203, "b": 10.618, "c": 4.646}, "sites": [["Rb", "8d", 0.1234, 0.0314, 0.2188], ["Te", "4c", 0.0139, 0.25, 0.7024], ["Te", "4c", 0.2413, 0.25, 0.7822], ["Te", "4c", 0.376, 0.25, 0.1744]], "relaxed_in": "r²SCAN+rVV10", "starting_structure": "a measured one from the Crystallography Open Database"}, "ground_state": {"method": "r²SCAN+rVV10", "program": "our DFT code", "energy_above_hull_meV_per_atom": 0, "magnetic_order": "none"}, "notes_on_the_results": {"notes": ["Aligned by the mean electrostatic potential, HSE06's valence-band top lies 0.29 eV below r²SCAN+rVV10's, and its conduction-band bottom 0.18 eV above r²SCAN+rVV10's, whose gap is 0.92 eV with the supercell's settings. These values leave out spin–orbit coupling, which hardly changes the ground state's gap. Unless it is said below, a deep level stays put while those edges move, so its depth changes by that edge's shift.", "The level (0/−1) isn't settled: at a charge of 0, the search for a trapped hole found only one that has at most a quarter of its orbital on any one atom, and whose depth this method can't give. Such a carrier can still be a small polaron that one atom shares with its neighbours. By r²SCAN or r²SCAN+rVV10, with the self-interaction taken out, most that we examined had over two thirds of their orbital on seven atoms. It isn't known whether the defect can turn positive.", "At a charge of −1, its 8 nearest Te (at first 3.63 to 3.99 Å away) move about 0.05 Å outwards.", "These further numbers aren't settled. At a charge of 0 the search for a trapped hole found one that is bound by 0.34 eV, but only 20% of it lies on its leading atom. The distortion that traps the hole costs 0.14 eV, so that its light would peak at 0.91 eV.", "These numbers aren't settled, and are only for information. With the Fermi level at the valence-band top, the formation energy came out at 1.12 eV or less at a charge of 0. A bound isn't a run's energy, but that of the next charge with a weakly bound carrier added.", "With the Fermi level less than 0.11 eV below the conduction-band bottom its energy is below zero, so it would form until it had pushed the Fermi level back."], "on_the_method": {"known_error": "This sort of defect wasn't checked systematically, but donors' levels deeper than 0.1 eV were 0.4 eV from measured ones on average, and anion vacancies' 0.6 eV; formation energies were 0.5 eV off for Schottky and Frenkel pairs, nearly all in halides, and a like calculation of neutral oxygen vacancies was 0.8 eV off."}}, "run_times": {"this_property": ["Our DFT code, r²SCAN single point, 2 runs (20 atoms): 14 s (16 k-points) and 23 s (48 k-points) on 4 vCPUs.", "Our DFT code, r²SCAN single point with band energies, 4 runs (20 atoms, 36 k-points): from 42 s (bands at 4 k-points) to 93 s (bands at 19 k-points) on 4 vCPUs, summing to 5.1 min.", "Our DFT code, HSE06 single point with band energies (20 atoms, 10 k-points, bands at 4 k-points): 2.5 min on 32 vCPUs (Intel Xeon).", "Our DFT code, r²SCAN single point with band energies (20 atoms, 30 k-points, bands at 4 k-points): 60 s on 4 vCPUs (Intel Xeon).", "Our DFT code, r²SCAN DFPT Γ-point phonons, permittivity and Born charges with their ground state (20 atoms, 36 k-points, 108-point k-mesh for the density and further k-points of its own for the field's response): 11 min on 16 vCPUs (Intel Xeon).", "pydefect, finite-size charge corrections, 19 runs: 2 to 7 s each on 4 vCPUs (AMD EPYC), summing to 79 s.", "Its runs, timed or not, include those on the perfect crystal, and any on an element, but not those behind its hull of competing phases."]}}